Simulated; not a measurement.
{"formula": "CaAlIO6", "space_group": "P-31c", "property": "orbital make-up of the electronic states", "method": {"name": "r²SCAN, with Löwdin's projections of the states", "program": "our DFT code", "known_error": "In our tests on 61 crystals, our DFT code and VASP agreed within 0.05 eV on a centre and 1 point on a share nine times in ten, but another choice of orbitals often changes a share by 10 to 60% of itself, and typically moves a centre by 0.1 eV, or by 0.3 for an early metal's d and 0.7 for a metal's p."}, "notes": ["Our DFT code projects the states on free atoms' orbitals, made orthogonal by Löwdin's method, and our own script averages over energy, so counts and shares are approximate.", "A shell's centre is the mean energy of the middle 80% of its filled states, over all its element's atoms, and its marks are the means around their 10% and 90% points. Its count includes its share of the bonds, so a formally empty shell has one too.", "What a shell has below the lowest energy that is counted, as in the 2s bands of N, O and F, is left out, so its count can be short.", "Energies are from the valence-band top, and states are counted down to −12 eV. A shell may have gaps between its marks, so its centre is a mean and needn't be a level. Weight in a distant band can pull a mark far out, and the centre too.", "The shares of the highest filled and the lowest empty state are means over any states that are degenerate with them. Those within 0.3 eV can differ, since a flatter band nearby can outweigh that state.", "The empty d shell of Ca is projected on for the shares, and not for the counts.", "The d shell of Ca is wide enough to take in part of the neighbours' states, so its weight in the filled states can be too high.", "These states are calculated without spin–orbit coupling, which would split I 5p.", "The remaining notes are on the crystal's structure and ground state.", "The gap in r²SCAN is typically 20 to 30% too narrow, by our tests."], "caution": "Some of these results are doubtful; see the notes after them.", "structure": {"cell": {"a": 5, "c": 10.123}, "sites": [["Ca", "2b", 0, 0, 0], ["Al", "2c", "1/3", "2/3", 0.25], ["I", "2d", "2/3", "1/3", 0.25], ["O", "12i", 0.0041, 0.3754, 0.6463]], "relaxed_in": "r²SCAN", "starting_structure": "a calculated one from the Alexandria database"}, "values": {"filled_shells": {"Al 3p": {"electrons_per_atom": 0.7, "centre_eV": -3.6, "lower_mark_eV": -6.5, "upper_mark_eV": -1.8}, "I 5p": {"electrons_per_atom": 1.4, "centre_eV": -5.69, "lower_mark_eV": -6.0, "upper_mark_eV": -4.7}, "O 2p": {"electrons_per_atom": 5.1, "centre_eV": -2.01, "lower_mark_eV": -5.5, "upper_mark_eV": -0.2}}, "shares_within_0.3_eV_of_the_valence_band_top_percent": {"O 2p": 97, "Ca 3d": 1, "the rest": 1}, "shares_within_0.3_eV_of_the_conduction_band_bottom_percent": {"O 2p": 49, "the rest": 51}, "shares_of_the_highest_filled_state_percent": {"O 2p": 98, "the rest": 1}, "shares_of_the_lowest_empty_state_percent": {"O 2p": 44, "the rest": 56}}, "ground_state": {"method": "r²SCAN", "program": "our DFT code", "energy_above_hull_meV_per_atom": 0, "magnetic_order": "none"}, "notes_on_the_results": {"notes": ["The rest of the states lies in shells that aren't named, such as most elements' outer s, or in no orbital, as between the atoms. At the conduction-band bottom it is so large that the named shells are a poor description. Most metals' empty p shells aren't projected on, so their neighbours' counts and shares take in part of that weight."]}, "run_times": {"this_property": ["Our DFT code, r²SCAN single point with density of states, 2 runs (18 atoms, 108 k-points, 1,014-point k-mesh for the density of states): 15 to 16 s each on 16 vCPUs (Intel Xeon).", "Of these, the runs added for the analysis of the shells (methods run: r²SCAN) used 4.3 vCPU-minutes.", "Of these, the runs added for the analysis of the band edges (methods run: r²SCAN) used 4.0 vCPU-minutes.", "A calculation may also rest on runs that weren't added for it."]}}